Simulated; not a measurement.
{"formula": "CsSnSbF6", "space_group": "P3", "property": "Mössbauer parameters", "of": {"nucleus": "121Sb"}, "method": {"name": "r²SCAN", "program": "dft", "known_error": "In our tests its isomer shifts missed 16 measured ones by 0.5 mm/s on average, and its quadrupole couplings missed 83 measured ones of various elements, three of them Sb's, by 10% in the median."}, "notes": ["The parameters are for atoms at rest. Velocities are for the γ ray of 37.13 keV. The coupling is eQVzz, for the ground level's tabulated quadrupole moment Q of −543 mb (Stone, IAEA, INDC(NDS)-0833, 2021).", "The isomer shift is against InSb, from the density at the nucleus by a straight line that is fitted to the measured shifts of 16 sites. In our tests that line put InSb itself at +0.47 mm/s, and not at zero. How well it ranks similar crystals hasn't been tested.", "Spin–orbit coupling is left out, which can move the gradients at and beside Sn and Sb. In our tests it moved some heavy elements' by next to nothing, and Bi's in Bi₂Se₃ by over half.", "The remaining notes are on the crystal's structure and ground state.", "The gap of a halide in r²SCAN is typically 25 to 35% too narrow, by our tests."], "values": {"sites": {"Sb": {"isomer_shift_mm_per_s": -6.0, "quadrupole_coupling_mm_per_s": 15.51, "Vzz_1e21_V_per_m2": -35.4, "asymmetry": 0, "Vzz_axis": "along c"}}}, "structure": {"cell": {"a": 6.679, "c": 4.792}, "sites": [["Cs", "1a", 0, 0, 0], ["Sn", "1b", "1/3", "2/3", 0.4701], ["Sb", "1c", "2/3", "1/3", 0.6379], ["F", "3d", 0.0747, 0.4389, 0.7385], ["F", "3d", 0.408, 0.2702, 0.3865]], "relaxed_in": "r²SCAN", "starting_structure": "a calculated one from the Alexandria database"}, "ground_state": {"method": "r²SCAN", "program": "dft", "energy_above_hull_meV_per_atom": 29, "magnetic_order": "none"}, "notes_on_the_results": {"notes": ["By Löwdin's projections, Sb's valence shell holds 1.72 s and 1.53 p electrons, of which the p orbital along the axis of Vzz holds 0.67 electrons, and the two across it 0.43 each on average. These counts move charge from anions to cations, so they compare only between sites with like neighbours, and to about 0.03 electron. In our tests such counts followed large changes of a gradient, but not always those of about 10%. In a few test crystals an s electron was worth about −19 mm/s of shift, and a p electron +1."]}, "run_times": {"this_property": ["r²SCAN single point with electric field gradients (9 atoms, 243 k-points): 13 s on 4 vCPUs (Intel Xeon).", "r²SCAN single point (9 atoms, 243 k-points): 17 s on 4 vCPUs (Intel Xeon).", "Together these used 2.0 vCPU-minutes."]}}